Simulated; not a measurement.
{"material": "amorphous SiO₂/largely crystalline HfO₂ with an oxide layer of W", "family": "dipole layers between amorphous silica and largely crystalline hafnia", "design": {"dopant": "W", "codopant": null, "share": 50}, "added_cations_1e14_per_cm2": {"W": 7.26}, "method": "Learned potentials made this structure. NEP89 quenched the two films, and PET-MAD relaxed them, and then, with every mass set to 25 u, melted the middle of the stack at 5000 K, held it at 3200 K for 4.5 ps, cooled it to 1400 K in 9 ps and then to 100 K, and relaxed it. r²SCAN at 500 eV (PAW, Γ point, dipole correction) then relaxed it for up to 12 steps, towards 0.12 eV/Å. Atoms tagged 0 stayed where the potentials put them, and those tagged 2 moved as one body. The undoped stacks' and crystalline oxides' values were calculated beforehand in the DFT code, with the same PAW files. A threshold shift is the vacuum step of a blank, which is the same stack with a layer of HfO₂, less this stack's.", "check_against_measurements": "This method missed its check: for six elements, differences between mean shifts were 0.32 V off, where 0.25 was allowed and predicting no change gives 0.44. That supports a large change's direction, and not its size. The other quantities are unchecked. No measured shift was compared for W.", "limits": "There is no silicon channel, gate metal or fixed charge, and the layer was put at the interface by hand. The potentials have no explicit long-range electrostatics. PET-MAD's energies favour large dipoles more than r²SCAN's do, so it probably exaggerates differences between layers. The slab's free faces can set its gap. The melt's height is fixed by an assumed volume for each oxide, which the added thickness mostly repeats.", "note": "This is one small glass. Its step scatters from glass to glass by 0.6 to 1.2 V, depending on the layer, so only the mean of many is a prediction. A state's shares are as the DFT code divides it among the atoms, and another division would give other shares.", "zero_of_the_shifts": "The blank only adds HfO₂ to HfO₂, which should shift nothing, yet its vacuum step lies 0.26 ± 0.05 V from that of the stack with no layer, for an unknown cause. So the zero of these shifts is unsure by about that much, and those from the blank were mostly more negative than the measured ones. This layer's mean shift is negative from the blank and positive from the stack with no layer, so the calculation doesn't show which way it moves a threshold.", "threshold_shift_of_all_cells_V": {"mean": -0.239, "standard_error": 0.08, "cells": 127, "mean_from_the_stack_with_no_layer": 0.022}, "r2SCAN": {"vacuum_step_hafnia_less_silica_eV": -1.219, "slab_gap_eV": 2.47, "highest_filled_state_shares": {"O": 0.95, "Si": 0.0, "Hf": 0.05, "W": 0.0}, "lowest_empty_state_shares": {"O": 0.4, "Si": 0.0, "Hf": 0.05, "W": 0.55}, "threshold_shift_V": 0.452, "largest_force_left_eV_per_angstrom": 0.076, "dopants": {"W": {"effective_coordination_number": 4.41, "oxygen_bond_angstrom": 1.819, "share_of_its_oxygens_on_Si": 0.03, "share_of_its_oxygens_on_Hf": 0.79}}, "Si_O_Si_bridges": 47, "oxygens_on_one_Si": 2, "O_O_bonds": 0}, "structure_from_the_learned_potentials": {"cell_angstrom": [10.5, 10.5, 31.0], "elements": "O Si Si O O Si Si O O Si O O O O O O Si Si O O O O O Si O O O O O Si O O Si Si Si O O O O O Si O Si O O Si O Si O O O O O O Si Si Si O Si O Si O O O O O Si Si Si O O O O O Hf O O O O O Hf O Hf O Hf O O O O Hf O O O O O Hf O Hf Hf O Hf O O Hf Hf O O O O Hf O O Hf O O Hf Hf O Hf Hf O Hf Hf O O O Hf O O O O Hf O Hf O O Hf Hf O O O O O O W W W W O O O O O O O O W O O W O W O O O O O O W O O O O O O O", "tags": "10001001011011011111001100001111101001110010110010011001110010110010011122221221212122121122222112222121121211221221121211111121211221122211111111111111111111111111111111111111", "positions_angstrom": [[1.016, 4.073, 10.48], [0.858, 0.258, 6.671], [0.683, 7.931, 6.323], [0.767, 7.976, 7.953], [0.259, 3.288, 12.74], [5.648, 7.048, 6.577], [1.409, 3.101, 6.736], [4.462, 5.978, 12.446], [6.904, 7.275, 5.525], [2.983, 1.031, 11.679], [0.165, 8.711, 12.2], [8.52, 2.298, 8.198], [5.892, 0.827, 14.807], [7.155, 1.674, 10.576], [2.857, 6.079, 8.043], [2.232, 10.305, 12.428], [2.864, 6.171, 12.267], [7.642, 0.945, 11.964], [8.443, 7.994, 11.127], [1.938, 8.859, 10.266], [10.346, 3.455, 6.478], [1.143, 9.414, 5.789], [2.904, 2.318, 12.69], [9.483, 9.213, 11.227], [4.306, 6.373, 5.921], [8.108, 4.556, 6.977], [7.948, 8.412, 7.61], [8.141, 2.042, 5.725], [6.557, 10.284, 12.186], [7.885, 2.766, 9.635], [9.558, 5.541, 11.59], [2.467, 6.207, 10.69], [5.416, 6.673, 11.346], [8.178, 8.204, 5.989], [5.543, 9.755, 11.05], [1.36, 10.481, 8.194], [1.685, 6.778, 5.795], [2.251, 1.656, 10.383], [6.241, 9.585, 9.578], [2.414, 7.652, 12.76], [8.206, 0.493, 6.279], [6.148, 6.028, 7.726], [10.204, 4.052, 11.402], [6.993, 0.261, 7.374], [2.224, 4.93, 13.046], [1.74, 8.853, 11.904], [1.627, 2.932, 8.323], [8.802, 3.104, 6.802], [9.974, 9.48, 9.713], [5.395, 8.51, 7.307], [6.852, 3.969, 9.228], [9.08, 3.211, 10.626], [4.878, 6.275, 9.861], [9.749, 0.4, 6.793], [2.838, 5.842, 6.449], [2.131, 3.145, 9.789], [8.353, 6.397, 10.888], [6.897, 6.071, 11.522], [6.639, 9.308, 8.042], [1.596, 1.596, 6.103], [1.802, 3.37, 13.318], [2.412, 4.269, 6.163], [5.152, 8.265, 11.505], [9.027, 0.153, 11.771], [9.667, 7.594, 5.799], [8.064, 9.692, 5.284], [3.431, 5.654, 9.507], [0.899, 9.18, 9.044], [7.376, 5.182, 8.294], [8.347, 6.049, 9.283], [8.669, 2.551, 21.717], [3.491, 4.03, 9.705], [4.476, 6.548, 23.905], [4.146, 8.298, 25.716], [2.997, 10.048, 25.29], [6.954, 4.798, 25.669], [8.584, 7.363, 21.364], [9.399, 8.301, 25.713], [6.997, 10.052, 23.71], [1.415, 6.32, 17.309], [0.333, 1.298, 24.183], [7.042, 7.124, 19.433], [5.59, 4.797, 24.191], [7.943, 9.165, 17.741], [3.0, 3.048, 25.287], [1.702, 4.804, 25.666], [0.226, 2.566, 19.838], [7.003, 6.542, 23.708], [2.335, 8.67, 18.063], [7.971, 8.84, 19.655], [4.473, 3.048, 23.897], [4.472, 10.051, 23.905], [9.724, 6.552, 23.9], [1.701, 1.298, 25.656], [9.398, 4.804, 25.716], [1.754, 10.152, 21.581], [4.14, 4.85, 15.416], [8.253, 6.548, 25.293], [5.588, 1.3, 24.194], [9.396, 1.294, 25.711], [8.252, 3.049, 25.298], [5.699, 1.38, 22.039], [1.748, 3.052, 23.703], [1.489, 2.918, 21.551], [10.301, 2.587, 17.636], [7.003, 3.049, 23.712], [0.885, 0.661, 17.078], [9.724, 3.052, 23.908], [1.408, 0.07, 19.574], [2.15, 4.682, 16.128], [9.718, 10.048, 23.895], [6.957, 8.298, 25.662], [8.116, 5.479, 18.624], [1.748, 10.045, 23.703], [1.752, 6.548, 23.703], [6.75, 3.063, 21.494], [6.7, 6.433, 21.436], [4.142, 1.303, 25.715], [5.163, 10.0, 21.494], [3.0, 6.547, 25.291], [7.617, 4.778, 20.466], [5.94, 1.222, 18.476], [10.437, 6.625, 21.476], [5.299, 3.133, 19.724], [0.395, 4.752, 22.044], [6.276, 10.039, 19.828], [0.339, 4.802, 24.189], [10.014, 6.249, 19.382], [1.705, 8.3, 25.66], [8.911, 3.815, 18.068], [0.574, 8.434, 22.053], [8.251, 10.048, 25.292], [6.954, 1.302, 25.671], [9.519, 9.924, 16.978], [5.856, 8.236, 22.029], [4.144, 4.794, 25.71], [0.337, 8.302, 24.185], [5.586, 8.3, 24.191], [5.749, 4.727, 22.129], [0.265, 1.236, 21.957], [2.745, 4.187, 20.514], [6.349, 5.022, 17.559], [8.747, 6.927, 14.062], [0.552, 5.564, 15.088], [9.779, 6.803, 15.407], [4.888, 10.085, 15.657], [4.196, 4.589, 19.578], [5.472, 4.057, 16.32], [6.701, 3.491, 15.174], [9.377, 0.911, 18.513], [5.6, 10.038, 17.28], [3.43, 9.321, 21.061], [8.786, 6.341, 16.819], [1.74, 6.981, 20.209], [4.987, 8.535, 14.941], [4.352, 0.365, 11.102], [9.267, 1.442, 20.426], [2.772, 1.441, 21.623], [7.81, 1.872, 13.298], [0.958, 7.333, 18.672], [3.804, 0.811, 18.664], [2.34, 10.484, 18.018], [1.849, 3.167, 14.9], [9.344, 2.458, 15.714], [1.46, 3.55, 17.516], [10.219, 8.703, 18.667], [3.679, 4.86, 17.909], [7.227, 1.583, 16.966], [7.817, 1.662, 15.19], [4.855, 6.093, 20.181], [8.534, 0.002, 15.261], [4.899, 2.558, 17.064], [10.416, 8.458, 15.87], [8.975, 10.224, 20.857], [3.166, 10.479, 16.154], [7.454, 1.856, 19.803]]}, "structure_after_r2SCAN": {"cell_angstrom": [10.5, 10.5, 31.0], "elements": "O Si Si O O Si Si O O Si O O O O O O Si Si O O O O O Si O O O O O Si O O Si Si Si O O O O O Si O Si O O Si O Si O O O O O O Si Si Si O Si O Si O O O O O Si Si Si O O O O O Hf O O O O O Hf O Hf O Hf O O O O Hf O O O O O Hf O Hf Hf O Hf O O Hf Hf O O O O Hf O O Hf O O Hf Hf O Hf Hf O Hf Hf O O O Hf O O O O Hf O Hf O O Hf Hf O O O O O O W W W W O O O O O O O O W O O W O W O O O O O O W O O O O O O O", "tags": "10001001011011011111001100001111101001110010110010011001110010110010011122221221212122121122222112222121121211221221121211111121211221122211111111111111111111111111111111111111", "positions_angstrom": [[0.928, 4.116, 10.436], [0.858, 0.258, 6.671], [0.683, 7.931, 6.323], [0.767, 7.976, 7.953], [0.215, 3.276, 12.716], [5.648, 7.048, 6.577], [1.409, 3.101, 6.736], [4.409, 5.997, 12.443], [6.904, 7.275, 5.525], [2.942, 1.062, 11.718], [0.13, 8.786, 12.216], [8.52, 2.298, 8.198], [5.406, 1.044, 14.712], [7.102, 1.65, 10.53], [2.857, 6.079, 8.043], [2.239, 10.306, 12.468], [2.81, 6.185, 12.26], [7.534, 0.95, 11.945], [8.439, 8.016, 11.112], [1.92, 8.874, 10.284], [10.346, 3.455, 6.478], [1.143, 9.414, 5.789], [2.853, 2.31, 12.79], [9.45, 9.258, 11.228], [4.306, 6.373, 5.921], [8.108, 4.556, 6.977], [7.948, 8.412, 7.61], [8.141, 2.042, 5.725], [6.473, 10.268, 12.172], [7.863, 2.755, 9.627], [9.495, 5.544, 11.614], [2.434, 6.233, 10.677], [5.363, 6.692, 11.338], [8.178, 8.204, 5.989], [5.466, 9.766, 11.019], [1.36, 10.481, 8.194], [1.685, 6.778, 5.795], [2.163, 1.709, 10.464], [6.214, 9.586, 9.573], [2.343, 7.652, 12.767], [8.206, 0.493, 6.279], [6.148, 6.028, 7.726], [10.147, 4.059, 11.4], [6.993, 0.261, 7.374], [2.145, 4.936, 12.999], [1.708, 8.874, 11.918], [1.627, 2.932, 8.323], [8.802, 3.104, 6.802], [9.978, 9.52, 9.724], [5.395, 8.51, 7.307], [6.852, 3.969, 9.228], [9.022, 3.194, 10.657], [4.854, 6.258, 9.857], [9.749, 0.4, 6.793], [2.838, 5.842, 6.449], [2.067, 3.172, 9.803], [8.316, 6.42, 10.895], [6.854, 6.127, 11.527], [6.639, 9.308, 8.042], [1.596, 1.596, 6.103], [1.731, 3.393, 13.346], [2.412, 4.269, 6.163], [5.046, 8.279, 11.461], [8.94, 0.178, 11.795], [9.667, 7.594, 5.799], [8.064, 9.692, 5.284], [3.401, 5.656, 9.512], [0.899, 9.18, 9.044], [7.376, 5.182, 8.294], [8.328, 6.055, 9.295], [7.996, 2.739, 21.707], [3.44, 4.037, 9.748], [3.762, 6.763, 23.881], [3.432, 8.512, 25.692], [2.284, 10.262, 25.266], [6.241, 5.013, 25.645], [7.93, 7.552, 21.336], [8.685, 8.515, 25.689], [6.284, 10.266, 23.686], [0.824, 6.503, 17.303], [-0.38, 1.513, 24.159], [6.417, 7.304, 19.39], [4.877, 5.012, 24.167], [7.416, 9.272, 17.73], [2.287, 3.262, 25.263], [0.989, 5.018, 25.642], [-0.421, 2.769, 19.842], [6.29, 6.757, 23.684], [1.769, 8.861, 18.046], [7.314, 9.026, 19.644], [3.76, 3.263, 23.873], [3.758, 10.265, 23.881], [9.011, 6.766, 23.876], [0.988, 1.513, 25.632], [8.684, 5.018, 25.692], [1.104, 10.369, 21.567], [3.71, 5.138, 15.433], [7.54, 6.763, 25.269], [4.875, 1.515, 24.17], [8.682, 1.508, 25.687], [7.538, 3.264, 25.274], [5.027, 1.595, 22.006], [1.034, 3.267, 23.679], [0.82, 3.138, 21.551], [9.698, 2.775, 17.648], [6.29, 3.263, 23.688], [0.318, 0.849, 17.045], [9.01, 3.267, 23.884], [0.867, 0.314, 19.528], [1.698, 4.846, 16.147], [9.004, 10.263, 23.871], [6.243, 8.512, 25.638], [7.556, 5.676, 18.616], [1.034, 10.26, 23.678], [1.039, 6.762, 23.679], [6.082, 3.27, 21.464], [6.029, 6.634, 21.4], [3.429, 1.517, 25.691], [4.535, 10.211, 21.445], [2.286, 6.762, 25.267], [6.975, 4.981, 20.446], [5.358, 1.44, 18.401], [9.792, 6.839, 21.461], [4.672, 3.374, 19.684], [-0.294, 4.959, 22.027], [5.639, 10.237, 19.768], [-0.375, 5.017, 24.164], [9.419, 6.457, 19.374], [0.991, 8.515, 25.636], [8.291, 3.967, 18.119], [-0.095, 8.653, 22.018], [7.538, 10.262, 25.268], [6.241, 1.517, 25.646], [8.995, 10.066, 17.004], [5.205, 8.445, 21.991], [3.431, 5.008, 25.686], [-0.376, 8.516, 24.161], [4.873, 8.514, 24.167], [5.059, 4.926, 22.09], [-0.41, 1.435, 21.935], [2.089, 4.383, 20.522], [5.851, 5.231, 17.467], [8.409, 7.082, 14.047], [0.218, 5.722, 14.997], [9.408, 6.923, 15.412], [4.358, 10.326, 15.571], [3.547, 4.813, 19.601], [5.04, 4.246, 16.216], [6.234, 3.668, 15.029], [8.785, 1.079, 18.501], [5.105, 10.261, 17.175], [2.784, 9.54, 21.075], [8.365, 6.388, 16.759], [1.161, 7.153, 20.215], [4.475, 8.777, 14.866], [4.293, 0.404, 11.078], [8.613, 1.641, 20.416], [2.092, 1.657, 21.65], [7.54, 1.927, 13.254], [0.404, 7.532, 18.677], [3.267, 0.99, 18.629], [1.784, 10.682, 17.976], [1.689, 3.285, 14.937], [8.823, 2.688, 15.702], [0.845, 3.739, 17.46], [9.684, 8.905, 18.725], [3.065, 5.069, 17.926], [6.681, 1.797, 16.909], [7.334, 1.84, 15.148], [4.206, 6.337, 20.163], [8.036, 0.183, 15.302], [4.364, 2.801, 16.995], [9.936, 8.602, 15.931], [8.305, 10.429, 20.842], [2.64, 10.684, 16.126], [6.818, 2.053, 19.76]]}, "run_times": ["melt and quench of 2 cells with the learned potential PET-MAD, 64 runs (176 atoms): 2,266 to 5,828 s each on 4 vCPUs (AMD EPYC, Intel Xeon).", "r²SCAN relaxation, 126 runs (176 atoms): 113 to 816 s each on 16 vCPUs (AMD EPYC, Intel Xeon).", "HSE06 single point, 4 runs (176 atoms): 574 to 992 s each on 16 vCPUs (AMD EPYC, Intel Xeon).", "r²SCAN relaxation (176 atoms): 554 s on 16 vCPUs (AMD EPYC)."]}